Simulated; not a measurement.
{"formula": "La6FeNiIn2", "space_group": "I4mm", "property": "plasma frequency and Fermi velocity", "method": {"name": "r²SCAN", "program": "The DFT code and BoltzTraP2 26.3.1", "known_error": "In our tests on 28 metals, its plasma frequencies missed the measured ones by 13% in the median and were mostly too high, most of all in the magnets Fe and FeSn, at 1.7 and 2.6 times the measured."}, "notes": ["BoltzTraP2 interpolated the bands from 452 irreducible k-points. The sums over the Fermi surface are at 300 K, without spin–orbit coupling. The plasma frequency is Drude's, unscreened. All electrons are taken to have one mean free path λ, which isn't calculated. Correlations that make electrons heavier are left out.", "The remaining notes are on the crystal's structure and ground state.", "r²SCAN puts the magnetic metals Cr, Fe and Co too low in energy beside many of their compounds, so one that has been made can seem unstable, most of all where that element is among its competing phases."], "structure": {"cell": {"a": 7.527, "c": 10.649}, "sites": [["La", "2a", 0, 0, 0], ["La", "2a", 0, 0, 0.4847], ["La", "8c", 0.2474, 0.2474, 0.2397], ["Fe", "2a", 0, 0, 0.2186], ["Ni", "2a", 0, 0, 0.7421], ["In", "4b", 0, 0.5, 0.4876]], "relaxed_in": "r²SCAN", "starting_structure": "a calculated one from the Alexandria database"}, "values": {"plasma_frequency_eV": 3.64, "rms_fermi_velocity_1e5_m_per_s": 3.99, "resistivity_times_mean_free_path_1e-16_ohm_m2": 15.9, "lowest_plasma_frequency_eV": 3.58, "highest_plasma_frequency_eV": 3.66, "resistivity_times_mean_free_path_along_best_axis_1e-16_ohm_m2": 15.8, "resistivity_times_mean_free_path_along_worst_axis_1e-16_ohm_m2": 16.1}, "ground_state": {"method": "r²SCAN", "program": "dft", "energy_above_hull_meV_per_atom": 124, "magnetic_order": "none"}, "notes_on_the_results": {"notes": ["The plasma frequency is 3.66 eV in the ab plane and 3.58 along c, with a root mean square of 3.64. On their own k-mesh, these sums have 0.96 states per eV and atom at the Fermi level.", "The resistivity times λ is 15.8 × 10⁻¹⁶ Ω m² in the ab plane and 16.1 along c, with a harmonic mean of 15.9."]}, "run_times": {"this_property": ["r²SCAN single point with band energies (10 atoms, 144 k-points, bands at 30 k-points): 31 s on 4 vCPUs (AMD EPYC).", "r²SCAN single point with band energies, 6 runs (10 atoms, 144 k-points): from 15 s (bands at 75 k-points) to 64 s (bands at 320 k-points) on 16 vCPUs (AMD EPYC), summing to 4.0 min.", "BoltzTraP2, band interpolation and Boltzmann transport, 4 runs (10 atoms, 8 bands): from 3 s (30 irreducible k-points) to 4 s (452 irreducible k-points) on 4 vCPUs (AMD EPYC), summing to 13 s.", "Together these used 67 vCPU-minutes."]}}